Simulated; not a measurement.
{"formula": "Ba2BiInSe5", "space_group": "Cmc2_1", "property": "the gap and the moments in HISS, a hybrid with two range separations", "method": {"name": "a middle-range hybrid, starting from the crystal as relaxed in r²SCAN+rVV10", "program": "dft", "run_in": "HISS", "in_general": "HISS has exact exchange only at middle range (Lucero et al., 2012). Spin–orbit coupling and zero-point motion are left out. Allowing for those, in our tests it usually beat HSE06 in main-group semiconductors above 1.5 eV (tetrahedral ones mostly within 0.3), copper and silver halides, and wide-gap ionic crystals, though there it stays too narrow. Narrower gaps were too wide, and transition-metal oxides' by up to 3 eV. The DFT code gives the levels and the moments, and our own scripts find the band edges among them.", "caveats": ["Spin–orbit coupling, which is left out, may narrow this gap. In our tests on 266 insulators with bismuth, pooled over methods from PBE and r²SCAN to hybrids and G₀W₀, it took 0.45 eV off the gap in the median, and up to 1.7.", "The authors of HISS fitted its three parameters partly to the band gaps of a small set of solids, and this crystal may have been among them."]}, "notes": ["The DFT code calculated the crystal as relaxed in r²SCAN+rVV10, with no atom moved, in HISS, which has exact exchange only at middle range, on PBE: at most 36%, where two electrons are 0.8 Å apart, and none where they meet or are far apart."], "values": {"band_gap_by_HISS_in_eV": 2.04, "excess_of_the_least_direct_gap_over_the_band_gap_by_HISS_in_eV": 0.37}, "structure": {"cell": {"a": 4.325, "b": 19.093, "c": 13.23}, "sites": [["Ba", "4a", 0, 0.1134, 0], ["Ba", "4a", 0, 0.129, 0.3735], ["Bi", "4a", 0, 0.2163, 0.6632], ["In", "4a", 0, 0.442, 0.2438], ["Se", "4a", 0, 0.045, 0.6322], ["Se", "4a", 0, 0.2847, 0.0177], ["Se", "4a", 0, 0.3125, 0.32], ["Se", "4a", 0, 0.3585, 0.6843], ["Se", "4a", 0, 0.4957, 0.914]], "relaxed_in": "r²SCAN+rVV10", "starting_structure": "a measured one from the Crystallography Open Database"}, "notes_on_the_results": {"notes": ["Band gap (HISS): 2.04 eV, indirect, from a point near k = (0.26, 1, 0) to Γ. The least direct gap is 2.41 eV, at Γ. Spin–orbit coupling, which is left out, may narrow this gap. In our tests on 266 insulators with bismuth, pooled over methods from PBE and r²SCAN to hybrids and G₀W₀, it took 0.45 eV off the gap in the median, and up to 1.7. r²SCAN+rVV10's own gap is 1.41 eV, and its least direct gap is 1.66 eV. Here k is in the reciprocal axes of the conventional cell."]}, "run_times": {"this_calculation": ["HISS single point with band energies (18 atoms, 24 k-points, bands at 4 k-points): 2.9 min on 32 vCPUs (AMD EPYC)."]}}